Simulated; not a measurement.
{"formula": "La2TiRh4Ge3", "space_group": "P-4m2", "property": "electric field gradients and quadrupole couplings", "method": {"name": "r²SCAN", "program": "dft", "known_error": "In our tests on 74 crystals, 83 quadrupole couplings of various elements lay typically 10% from the measured ones, and within 25% four times in five, though small ones can be far off."}, "notes": ["The gradients are for atoms at rest. Vzz is the tensor's principal value of largest size. A coupling is the size of eQVzz/h, for the isotope's tabulated quadrupole moment Q (Stone, IAEA, INDC(NDS)-0833, 2021). A site's number counts its element's sites in the structure's order."], "caution": "Some of these results are doubtful; see the notes after them.", "values": {"sites": {"La": {"Vzz_1e21_V_per_m2": 4.55, "asymmetry": 0.86, "Vzz_axis": "along c", "isotope": "139La", "quadrupole_coupling_size_MHz": 22.7, "highest_NQR_line_MHz": 4.47}, "Ti": {"Vzz_1e21_V_per_m2": 2.36, "asymmetry": 0.0, "isotope": "49Ti", "quadrupole_coupling_size_MHz": 14.1, "highest_NQR_line_MHz": 3.02}, "Rh1": {"Vzz_1e21_V_per_m2": 2.05, "asymmetry": 0.0}, "Rh2": {"Vzz_1e21_V_per_m2": 1.5, "asymmetry": 0.0}, "Rh3": {"Vzz_1e21_V_per_m2": 17.2, "asymmetry": 0.42}, "Ge1": {"Vzz_1e21_V_per_m2": -0.82, "asymmetry": 0.0, "isotope": "73Ge", "quadrupole_coupling_size_MHz": 3.86, "highest_NQR_line_MHz": 0.644}, "Ge2": {"Vzz_1e21_V_per_m2": -3.91, "asymmetry": 0.32, "isotope": "73Ge", "quadrupole_coupling_size_MHz": 18.5, "highest_NQR_line_MHz": 3.06}}}, "structure": {"cell": {"a": 4.187, "c": 10.648}, "sites": [["La", "2g", 0, 0.5, 0.254], ["Ti", "1a", 0, 0, 0], ["Rh", "1c", 0.5, 0.5, 0.5], ["Rh", "1d", 0, 0, 0.5], ["Rh", "2g", 0, 0.5, 0.8628], ["Ge", "1b", 0.5, 0.5, 0], ["Ge", "2g", 0, 0.5, 0.6246]], "relaxed_in": "r²SCAN", "starting_structure": "a calculated one from the Alexandria database"}, "ground_state": {"method": "r²SCAN", "program": "dft", "energy_above_hull_meV_per_atom": 6, "magnetic_order": "none"}, "notes_on_the_results": {"notes": ["At Ti, Rh1, Rh2, Rh3, Ge1 and Ge2, a coarser mesh of k-points may change the gradient by up to a quarter, or by 0.04 × 10²¹ V/m² where it is small.", "Where the asymmetry is near 1, Vzz's sign and axis say little."]}, "run_times": {"this_property": ["r²SCAN single point with electric field gradients (10 atoms, 2,250 k-points): 39 s on 16 vCPUs (AMD EPYC).", "r²SCAN single point with electric field gradients (10 atoms, 968 k-points): 46 s on 4 vCPUs (AMD EPYC).", "Together these used 13 vCPU-minutes."]}}